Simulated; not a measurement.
{"formula": "PaU2PuAs4", "space_group": "P2/m", "property": "magnetic ground state among collinear orders", "method": {"name": "r²SCAN", "program": "dft", "known_error": "On compounds of Ce, Yb and the actinides in our tests, it told rightly whether a magnet has a net moment or is an antiferromagnet in 29 of 41, and gave moments to 30 of 43 that have no magnetic order."}, "notes": ["The moments are spins alone, and a site's is that within a sphere whose radius is about 0.4 of its atom's shortest bond.", "A label such as U1 counts that element's sites, in the structure's order.", "The values with spin–orbit coupling rest on a further run, with no atom moved and the spins started along c. All the others leave it out. A small change in an actinide's spin doesn't show that the coupling matters little.", "The polarisation is averaged over about 0.1 eV.", "Few compounds of Pa have been made, so a missing competing phase is likelier than usual.", "A partly filled 5f shell has several states in r²SCAN, and a calculation can end in one that is up to 0.1 eV per atom above the lowest, with another gap and another ranking of the magnetic orders. In our tests, r²SCAN's volumes for metals with moments on uranium, plutonium or americium ran from 6% too small to 15% too large.", "r²SCAN can give a metal moments that are too large, or that the real one lacks, and can choose the wrong order."], "caution": "Some of these results are doubtful; see the notes after them.", "values": {"magnetic_order": "ferrimagnetic", "kind_of_order_is_decided_in_this_method": true, "net_moment_μB_per_formula_unit": 1.22, "magnetisation_T": 0.07, "site_moments_μB": {"Pa": 0.82, "U1": -2.3, "U2": -2.32, "Pu": 4.92}, "spin_polarisation_at_fermi_level_percent": 52, "with_spin_orbit": {"sizes_of_spin_moments_μB": {"Pa": 0.61, "U": 2.13, "Pu": 4.67}, "net_spin_moment_μB_per_formula_unit": 1.06}, "without_it_on_the_same_k_points": {"sizes_of_spin_moments_μB": {"Pa": 0.63, "U": 2.33, "Pu": 4.93}, "net_spin_moment_μB_per_formula_unit": 0.94}, "list_of_orders": [{"order": "spins opposed in none of the U1–U1 pairs at 4.08 Å, none of the U1–U2 pairs at 4.14 Å and half of the Pu–U2 pairs at 4.19 Å", "energy_meV_per_magnetic_atom": -23}, {"order": "the ground state's order (spins opposed in none of the U1–U1 pairs at 4.08 Å, none of the U1–U2 pairs at 4.14 Å and all of the Pu–U2 pairs at 4.19 Å)", "energy_meV_per_magnetic_atom": -21}, {"order": "spins opposed in none of the U1–U1 pairs at 4.08 Å, half of the U1–U2 pairs at 4.14 Å and half of the Pu–U2 pairs at 4.19 Å", "energy_meV_per_magnetic_atom": -14.6}, {"order": "parallel spins on U1, U2 and Pu with Pa opposed", "energy_meV_per_magnetic_atom": 0}, {"order": "spins opposed in all of the U1–U1 pairs at 4.08 Å, half of the U1–U2 pairs at 4.14 Å and half of the Pu–U2 pairs at 4.19 Å", "energy_meV_per_magnetic_atom": 5.3}]}, "structure": {"cell": {"a": 7.083, "b": 4.084, "c": 7.377, "beta": 108.59}, "sites": [["Pa", "1a", 0, 0, 0], ["U", "1f", 0, 0.5, 0.5], ["U", "1g", 0.5, 0, 0.5], ["Pu", "1e", 0.5, 0.5, 0], ["As", "2m", 0.2464, 0, 0.7494], ["As", "2n", 0.2472, 0.5, 0.2489]], "relaxed_in": "r²SCAN", "starting_structure": "a calculated one from the Alexandria database"}, "ground_state": {"method": "r²SCAN", "program": "dft", "energy_above_hull_meV_per_atom": 11}, "notes_on_the_results": {"notes": ["By their coarse meshes of k-points, the list's energies can be several meV off.", "The moments on protactinium, uranium and plutonium are the spins alone, without the orbital moment, which opposes the spin and is usually as large or larger. The real moments on protactinium, uranium and plutonium, and their order, may be quite different, and in many such metals they vanish. With five 5f electrons plutonium's real moment is about 1 μB at most, and with six it is zero, so a larger spin here doesn't mean a larger real moment.", "Spins are parallel out to 4.09 Å, and opposed in all of the Pa–U1 pairs at 4.22 Å and in all of the Pu–U2 pairs at 4.22 Å.", "This is the lowest state found from 16 collinear starts. The list's distances and energies, per Pa or U or Pu atom, are from rougher runs with fewer k-points, on the structure to which parallel spins first relaxed. With the two compared states relaxed and with the full k-points, this state lies 15.4 meV per Pa or U or Pu atom below parallel spins. The order that is lowest in the list ends 5.6 meV per Pa or U or Pu atom above this one. The list leaves out further states, from −8.7 up.", "DFT can miss strong correlation in the 5f bands of protactinium, uranium and plutonium, so the real states at the Fermi level may be quite different.", "Spin–orbit coupling takes the ground state's density of states at the Fermi level from 0.76 to 0.57 per eV per atom. So large a change may come from a sharp peak, and is then unreliable."]}}